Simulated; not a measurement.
{"formula": "Ba2AuAs3", "space_group": "Fmmm", "property": "Mössbauer parameters", "of": {"nucleus": "197Au"}, "method": {"name": "r²SCAN+rVV10", "program": "dft", "known_error": "Those of linear gold(I) were 11 to 38% too small, and those of square-planar gold(III) up to 1.9 mm/s off, most of all where the measured one is near zero."}, "notes": ["Spin–orbit coupling is left out, which can move the gradients at and beside Au. In our tests it moved some heavy elements' by next to nothing, and Bi's in Bi₂Se₃ by over half.", "The line was fitted to shifts from −1.47 to +2.45 mm/s, so one outside that range may be further off."], "values": {"sites": {"Au": {"isomer_shift_mm_per_s": null, "quadrupole_splitting_mm_per_s": 3.73, "Vzz_1e21_V_per_m2": 32.0, "asymmetry": 0.79, "Vzz_axis": "along a"}}}, "structure": {"cell": {"a": 9.238, "b": 9.597, "c": 15.166}, "sites": [["Ba", "8f", 0.25, 0.25, 0.25], ["Ba", "8g", 0.2357, 0, 0], ["Au", "8i", 0, 0, 0.3269], ["As", "8i", 0, 0, 0.1624], ["As", "16m", 0, 0.224, 0.4176]], "relaxed_in": "r²SCAN+rVV10", "starting_structure": "a calculated one from the Alexandria database"}, "ground_state": {"method": "r²SCAN+rVV10", "program": "dft", "energy_above_hull_meV_per_atom": 79, "magnetic_order": "none"}, "notes_on_the_results": {"notes": ["The parameters are for atoms at rest. Velocities are for the γ ray of 77.3 keV. The splitting has the sign of eQVzz, for the ground level's tabulated quadrupole moment Q of +547 mb (Stone, IAEA, INDC(NDS)-0833, 2021).", "At Au the isomer shift comes out as +3.53 mm/s.", "By Löwdin's projections in the DFT code, Au's d orbitals hold 9.61 electrons, and dxy + dx²−y² − (dxz + dyz)/2 − dz² is −0.10, with z along the axis of Vzz. These counts move charge from anions to cations, so they compare only between sites with like neighbours, and to about 0.03 electron. A positive imbalance makes Vzz more positive, but uneven p orbitals, which aren't counted, often outweigh it.", "The isomer shift is against a source in Pt, from the density at the nucleus by a straight line that is fitted to the measured shifts of 12 sites. It misses those by nearly a fifth of their range, so the shift isn't given as a value."]}, "run_times": {"this_property": ["r²SCAN+rVV10 single point with electric field gradients (12 atoms, 600 k-points): 2.2 min on 4 vCPUs (Intel Xeon).", "r²SCAN+rVV10 single point with electric field gradients on a coarser k-mesh as a check (12 atoms, 288 k-points): 56 s on 4 vCPUs (Intel Xeon).", "r²SCAN+rVV10 single point (12 atoms, 288 k-points): 31 s on 16 vCPUs (Intel Xeon).", "Together these used 21 vCPU-minutes."]}}